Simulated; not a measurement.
{"material": "amorphous B₆₄Si₃₆ oxide", "family": "silicate glasses and oxynitrides", "design": {"base": "Si", "second": "B", "second_percent": 64, "third": null, "third_percent": 0, "fourth": null, "fourth_percent": 0, "nitrogen": 0}, "nominal_atomic_percent": {"B": 23.88, "O": 62.69, "Si": 13.43}, "method": "One cell of this glass, which learned potentials quenched from the melt and DFT then relaxed. One cell's values scatter about the glass's. Springs kept the hot anions from pairing. So fast a quench leaves more disorder than a real glass has, and the composition may really crystallise or unmix. VASP then calculated the cells in r²SCAN+rVV10 at one k-point, without spin. A cell counts as relaxed if no force is over 0.15 eV/Å. A learned potential proposes how the ions follow a strain or a field, and directions in which it slides are pinned. That can leave one cell's modulus a fifth too high. The moduli are Voigt's averages, an upper bound. Neighbours are counted within 1.32 times the cation's usual distance to its three nearest anions, and their means are over the cations. The mean bond length averages each kind of bond's median. The formation energy is from the elements' crystals and molecules, whose runs had their own cutoff and k-meshes, with no correction. The electrons' responses are plain r²SCAN's. The spectrum is of independent electrons on a finer mesh, with the empty bands raised by HSE06's shift. Tauc's line is fitted where α is 30,000 to 200,000 per cm, and no gap is given where it ends well below the cells' lowest transitions. The index is at 633 nm, from ε∞ in a finite field, with that spectrum's dispersion.", "check_against_measurements": {"summary": "Against measurements on dense films and bulk glasses of oxides and oxynitrides, this method's mean error, and its root-mean-square error in a change, were: density 1% low and 5% (45 cases); Young's modulus 18% low and 21% (29 cases); index 1% high and 3% (34 cases); dielectric constant κ 3% low and 37% (76 cases); Tauc gap 13% low and 23% (31 cases, and 1 with no value). Over amorphous materials of all sorts, they were 1% high and 2% for 50 bond lengths, and 1% high and 13% for 53 coordination numbers. No formation energy or thermal conductivity was compared.", "properties": {"density": {"bar": "met", "least_change_taken_as_resolved": "12%"}, "Young's modulus": {"bar": "missed, with an error in a change of 21% (23% among films), against a bar of 11% and 64% for predicting no change", "least_change_taken_as_resolved": "26%"}, "refractive index": {"bar": "missed, with an error in a change of 4.1% among films, against a bar of 3.5% and 19% for predicting no change", "least_change_taken_as_resolved": "7%"}, "dielectric constant κ": {"bar": "missed, with an error in a change of 37% (45% among films), against a bar of 15% and 90% for predicting no change", "least_change_taken_as_resolved": "57%"}, "Tauc gap": {"bar": "missed, with an error in a change of 23%, against a bar of 9% and 39% for predicting no change", "least_change_taken_as_resolved": "26%"}, "mean bond length": {"bar": "missed, with an error in a change of 2.7% among films, against a bar of 2% and 22% for predicting no change", "least_change_taken_as_resolved": "4%"}, "mean coordination number": {"bar": "missed, with an error in a change of 13% (15% among films), against a bar of 10% and 69% for predicting no change", "least_change_taken_as_resolved": "17%"}}}, "atoms_in_the_cell": {"B": 24, "O": 62, "Si": 13}, "density_g_per_cm3": 1.826, "youngs_modulus_gpa": 26.977, "mean_coordination": 3.351, "mean_bond_length_angstrom": 1.471, "formation_energy_ev_per_atom": -2.705, "static_dielectric_constant": 3.26, "refractive_index": 1.426, "tauc_gap_ev": 8.316, "bulk_modulus_gpa": 15.016, "shear_modulus_gpa": 11.235, "electronic_dielectric_constant": 2.014, "hse06_gap_between_levels_at_gamma_ev": 7.505, "failures": [], "structure_from_the_learned_potential": {"cubic_cell_side_angstrom": 11.29, "positions_angstrom": {"B": [[10.122, 6.094, 6.755], [6.164, 2.47, 5.799], [6.737, 4.1, 9.115], [2.63, 3.517, 2.342], [2.408, 10.451, 1.675], [9.512, 7.145, 10.647], [6.651, 6.185, 7.656], [4.533, 0.68, 5.807], [7.521, 3.694, 2.175], [9.12, 2.846, 3.869], [8.311, 6.655, 5.253], [4.559, 4.457, 9.861], [11.082, 2.955, 5.529], [8.279, 1.172, 6.808], [3.159, 0.107, 3.79], [5.395, 0.806, 0.186], [2.584, 8.391, 7.421], [10.209, 5.248, 9.254], [8.993, 0.452, 4.599], [9.756, 8.318, 1.541], [0.689, 8.987, 0.688], [7.289, 8.685, 7.361], [1.77, 2.298, 4.193], [2.491, 3.103, 9.471]], "O": [[0.928, 2.246, 5.258], [10.757, 9.204, 1.228], [9.416, 8.075, 9.68], [3.924, 11.175, 4.891], [6.602, 1.239, 11.061], [2.08, 3.487, 3.599], [4.854, 5.378, 4.142], [4.895, 6.504, 1.679], [5.563, 9.996, 9.055], [8.316, 3.771, 3.28], [8.49, 1.18, 8.143], [9.824, 5.841, 10.413], [2.397, 1.934, 10.168], [8.004, 3.01, 1.109], [4.928, 1.957, 5.482], [2.192, 0.185, 0.805], [3.23, 10.511, 2.768], [9.217, 0.656, 5.95], [2.299, 1.151, 3.691], [8.35, 9.455, 7.702], [7.164, 5.204, 8.454], [1.737, 3.275, 8.349], [10.883, 8.904, 7.571], [7.218, 6.197, 4.598], [10.69, 3.983, 9.342], [9.236, 7.433, 0.666], [6.267, 9.275, 6.661], [11.062, 1.515, 8.698], [10.979, 9.053, 4.882], [0.842, 8.428, 10.738], [1.794, 9.264, 1.448], [7.101, 1.632, 6.307], [3.793, 8.98, 7.398], [7.224, 7.405, 7.836], [5.106, 5.524, 10.531], [10.193, 3.3, 4.562], [10.215, 5.923, 8.083], [5.69, 5.952, 6.694], [6.307, 4.317, 2.148], [2.128, 7.753, 8.557], [5.39, 8.143, 10.981], [9.316, 8.262, 2.82], [9.97, 10.583, 9.387], [5.144, 10.748, 0.232], [9.171, 1.473, 10.617], [3.685, 4.297, 2.042], [4.778, 0.167, 7.041], [11.132, 6.718, 6.083], [3.026, 6.998, 11.021], [7.648, 3.41, 9.826], [5.408, 3.703, 9.104], [1.826, 8.448, 6.294], [4.419, 1.688, 0.571], [8.964, 5.788, 6.085], [2.097, 2.738, 1.36], [10.84, 3.367, 6.803], [6.472, 3.762, 5.537], [8.634, 7.99, 5.227], [3.263, 9.468, 10.199], [8.826, 1.503, 3.747], [3.245, 4.15, 9.937], [8.908, 10.48, 4.11]], "Si": [[4.593, 6.79, 0.118], [4.967, 5.133, 2.541], [6.034, 5.292, 5.244], [0.14, 3.021, 8.273], [5.064, 9.938, 7.509], [2.794, 1.63, 0.42], [7.825, 2.29, 10.979], [9.48, 8.979, 4.251], [9.679, 9.214, 8.597], [2.322, 8.147, 10.119], [0.223, 8.286, 6.215], [9.68, 0.858, 9.212], [4.866, 9.585, 10.45]]}}, "structure_relaxed_by_dft": {"cubic_cell_side_angstrom": 11.37, "positions_angstrom": {"B": [[10.447, 6.242, 6.868], [6.415, 2.496, 5.448], [6.541, 3.824, 9.157], [3.266, 3.39, 2.505], [2.223, 10.675, 1.724], [9.461, 7.047, 10.73], [6.699, 5.787, 7.604], [5.202, 0.314, 5.454], [7.915, 3.915, 2.196], [9.287, 2.687, 3.891], [8.544, 6.636, 5.378], [4.369, 4.532, 9.716], [11.341, 2.85, 5.483], [8.109, 1.278, 6.899], [3.345, 0.021, 3.879], [5.512, 0.747, 0.402], [2.423, 9.132, 7.54], [10.078, 5.192, 9.202], [8.725, 0.317, 4.665], [9.712, 8.238, 1.557], [0.52, 9.183, 0.761], [7.042, 8.283, 7.694], [2.263, 2.347, 4.465], [2.197, 3.273, 9.591]], "O": [[1.314, 2.705, 5.374], [10.603, 9.205, 1.178], [9.469, 8.047, 9.826], [4.329, 10.943, 4.722], [6.686, 1.392, 0.564], [3.0, 3.328, 3.843], [5.123, 5.802, 3.883], [5.004, 6.527, 1.325], [5.484, 10.428, 9.17], [8.62, 3.751, 3.36], [8.339, 1.184, 8.229], [9.607, 5.739, 10.358], [2.14, 2.188, 10.414], [8.388, 3.259, 1.1], [5.647, 1.487, 4.917], [1.989, 0.284, 0.803], [3.187, 10.759, 2.693], [8.703, 0.386, 6.037], [2.506, 1.026, 4.268], [7.959, 9.228, 8.028], [7.14, 4.732, 8.343], [1.352, 3.352, 8.524], [10.546, 9.063, 7.566], [7.521, 6.07, 4.709], [10.204, 3.838, 9.159], [9.277, 7.267, 0.707], [5.804, 8.658, 7.251], [10.904, 1.39, 8.799], [10.899, 9.228, 4.886], [0.857, 8.754, 10.876], [1.494, 9.535, 1.661], [7.317, 2.304, 6.451], [3.527, 9.918, 7.469], [7.342, 6.965, 7.876], [4.982, 5.674, 10.193], [10.55, 2.849, 4.377], [10.578, 5.956, 8.181], [5.771, 5.68, 6.592], [6.82, 4.733, 2.116], [2.145, 8.359, 8.647], [5.437, 8.246, 10.747], [9.303, 8.207, 2.858], [9.652, 10.584, 9.49], [5.506, 10.74, 0.369], [9.045, 1.403, 10.738], [4.27, 4.139, 1.987], [5.638, 11.279, 6.686], [0.038, 6.993, 6.242], [3.024, 7.235, 10.96], [7.282, 3.186, 10.07], [5.168, 3.612, 9.106], [1.58, 9.155, 6.475], [4.355, 1.459, 0.279], [9.338, 5.842, 6.159], [2.474, 2.676, 1.649], [10.783, 3.025, 6.72], [6.211, 3.718, 4.919], [8.694, 8.007, 5.333], [3.327, 9.779, 10.54], [8.692, 1.445, 3.889], [3.037, 4.328, 9.843], [8.727, 10.457, 4.076]], "Si": [[4.607, 6.904, 11.179], [5.327, 5.309, 2.344], [6.14, 5.319, 5.05], [11.189, 2.894, 8.283], [5.111, 10.075, 7.633], [2.762, 1.655, 0.433], [7.84, 2.319, 11.291], [9.408, 9.002, 4.261], [9.431, 9.196, 8.72], [2.333, 8.522, 10.248], [0.07, 8.613, 6.296], [9.485, 0.794, 9.313], [4.956, 9.793, 10.565]]}}, "run_times": ["melt and quench on the learned potential PET-MAD-S 1.6 (with VASP's single points, to correct its pressure), 6 runs (99 to 102 atoms): 6,067 to 10,093 s each on 4 vCPUs (AMD EPYC).", "r²SCAN+rVV10 relaxation in VASP, 6 runs (99 to 102 atoms): 343 to 1,279 s each on 16 vCPUs (AMD EPYC, Intel Xeon).", "r²SCAN response to a field in VASP, 4 runs (99 to 102 atoms): 839 to 1,749 s each on 16 vCPUs (AMD EPYC).", "r²SCAN response to a field in VASP (again, by damped steps, as the Born charges had missed their sum rule), 3 runs (99 to 102 atoms): 2,004 to 2,321 s each on 16 vCPUs (AMD EPYC).", "r²SCAN+rVV10 force constants in VASP, 4 runs (99 to 102 atoms): 485 to 731 s each on 16 vCPUs (AMD EPYC, Intel Xeon).", "r²SCAN+rVV10 elastic constants in VASP, 6 runs (99 to 102 atoms): 627 to 1,162 s each on 16 vCPUs (AMD EPYC, Intel Xeon).", "HSE06 levels in VASP, 4 runs (99 to 102 atoms): 124 to 159 s each on 16 vCPUs (AMD EPYC, Intel Xeon).", "r²SCAN optical spectrum in VASP, 4 runs (99 to 102 atoms): 477 to 611 s each on 16 vCPUs (AMD EPYC)."]}